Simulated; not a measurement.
{"formula": "LiTlSr2Br6", "space_group": "R3", "property": "electric field gradients and quadrupole couplings", "method": {"name": "r²SCAN+rVV10", "program": "dft", "known_error": "In our tests on 74 crystals, 83 quadrupole couplings of various elements lay typically 10% from the measured ones, and within 25% four times in five, though small ones can be far off."}, "notes": ["The gradients are for atoms at rest. Vzz is the tensor's principal value of largest size. A coupling is the size of eQVzz/h, for the isotope's tabulated quadrupole moment Q (Stone, IAEA, INDC(NDS)-0833, 2021). A site's number counts its element's sites in the structure's order.", "Spin–orbit coupling is left out, which can move the gradients at and beside Tl. In our tests it moved some heavy elements' by next to nothing, and Bi's in Bi₂Se₃ by over half.", "We haven't compared a gradient at Tl with measurement, so the known error doesn't cover it.", "The remaining notes are on the crystal's structure and ground state.", "Without spin–orbit coupling, the gap in r²SCAN+rVV10 of a halide of Tl or Pb is typically about 10% too narrow.", "With spin–orbit coupling a gap in r²SCAN+rVV10 is usually too narrow, so it needn't be nearer the real one than the gap without."], "structure": {"cell": {"a": 7.596, "c": 20.472}, "sites": [["Li", "3a", 0, 0, 0], ["Tl", "3a", 0, 0, 0.4845], ["Sr", "3a", 0, 0, 0.1946], ["Sr", "3a", 0, 0, 0.6813], ["Br", "9b", 0.0256, 0.3449, 0.5964], ["Br", "9b", 0.0624, 0.6952, 0.7555]], "relaxed_in": "r²SCAN+rVV10", "starting_structure": "a calculated one from the Alexandria database"}, "values": {"sites": {"Li": {"Vzz_1e21_V_per_m2": 0.0}, "Tl": {"Vzz_1e21_V_per_m2": 4.72, "asymmetry": 0.0}, "Sr1": {"Vzz_1e21_V_per_m2": -0.177, "asymmetry": 0.0, "isotope": "87Sr", "quadrupole_coupling_size_MHz": 1.3, "highest_NQR_line_MHz": 0.217}, "Sr2": {"Vzz_1e21_V_per_m2": 1.61, "asymmetry": 0.0, "isotope": "87Sr", "quadrupole_coupling_size_MHz": 11.9, "highest_NQR_line_MHz": 1.98}, "Br1": {"Vzz_1e21_V_per_m2": -6.25, "asymmetry": 0.18, "Vzz_axis": "at 88° to its shortest bond (to Li)", "isotope": "79Br", "quadrupole_coupling_size_MHz": 46.7, "highest_NQR_line_MHz": 23.4}, "Br2": {"Vzz_1e21_V_per_m2": -5.37, "asymmetry": 0.66, "Vzz_axis": "at 55° to its shortest bond (to Li)", "isotope": "79Br", "quadrupole_coupling_size_MHz": 40.1, "highest_NQR_line_MHz": 21.5}}}, "ground_state": {"method": "r²SCAN+rVV10", "program": "dft", "energy_above_hull_meV_per_atom": 81, "magnetic_order": "none"}, "notes_on_the_results": {"notes": ["By Löwdin's projections, Br1's p orbital along the axis of Vzz holds 1.86 electrons, and the two across it 1.82 each on average; Br2's p orbital along the axis of Vzz holds 1.87 electrons, and the two across it 1.80 each on average. These counts move charge from anions to cations, so they compare only between sites with like neighbours, and to about 0.03 electron. In our tests an imbalance of under 0.2 electron followed the gradient poorly.", "At Li, Vzz is under 0.005 in size, and is counted as zero."]}, "run_times": {"this_property": ["r²SCAN+rVV10 single point with electric field gradients (10 atoms, 5×5×5 k-mesh): 48 s on 4 vCPUs (Intel Xeon).", "r²SCAN+rVV10 single point (10 atoms, 5×5×5 k-mesh): 43 s on 4 vCPUs (Intel Xeon).", "Together these used 6.1 vCPU-minutes."]}}